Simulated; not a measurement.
{"material": "amorphous SiO₂/largely crystalline HfO₂ with an oxide layer of 75% Ti and 25% Ge", "family": "dipole layers between amorphous silica and largely crystalline hafnia", "design": {"dopant": "Ti", "codopant": "Ge", "share": 25}, "added_cations_1e14_per_cm2": {"Ge": 1.81, "Ti": 5.44}, "method": "Learned potentials made this structure. NEP89 quenched the two films, and PET-MAD relaxed them, and then, with every mass set to 25 u, melted the middle of the stack at 5000 K, held it at 3200 K for 4.5 ps, cooled it to 1400 K in 9 ps and then to 100 K, and relaxed it. r²SCAN at 500 eV (PAW, Γ point, dipole correction) then relaxed it for up to 12 steps, towards 0.12 eV/Å. Atoms tagged 0 stayed where the potentials put them, and those tagged 2 moved as one body. The undoped stacks' and crystalline oxides' values were calculated beforehand in the DFT code, with the same PAW files. A threshold shift is the vacuum step of a blank, which is the same stack with a layer of HfO₂, less this stack's.", "check_against_measurements": "This method missed its check: for six elements, differences between mean shifts were 0.32 V off, where 0.25 was allowed and predicting no change gives 0.44. That supports a large change's direction, and not its size. The other quantities are unchecked. No measured shift was compared for Ge. Measured with Ti alone, in other stacks: about +0.25 V for 1 nm of its oxide (Maeng et al., Applied Physics Letters 96, 082905, 2010).", "limits": "There is no silicon channel, gate metal or fixed charge, and the layer was put at the interface by hand. The potentials have no explicit long-range electrostatics. PET-MAD's energies favour large dipoles more than r²SCAN's do, so it probably exaggerates differences between layers. The slab's free faces can set its gap. The melt's height is fixed by an assumed volume for each oxide, which the added thickness mostly repeats.", "note": "This is one small glass. Its step scatters from glass to glass by 0.6 to 1.2 V, depending on the layer, so only the mean of many is a prediction. A state's shares are as the DFT code divides it among the atoms, and another division would give other shares.", "zero_of_the_shifts": "The blank only adds HfO₂ to HfO₂, which should shift nothing, yet its vacuum step lies 0.26 ± 0.05 V from that of the stack with no layer, for an unknown cause. So the zero of these shifts is unsure by about that much, and those from the blank were mostly more negative than the measured ones. This layer's mean shift is negative from the blank and positive from the stack with no layer, so the calculation doesn't show which way it moves a threshold.", "threshold_shift_of_all_cells_V": {"mean": -0.078, "standard_error": 0.054, "cells": 124, "mean_from_the_stack_with_no_layer": 0.187}, "r2SCAN": {"vacuum_step_hafnia_less_silica_eV": -1.521, "slab_gap_eV": 3.506, "highest_filled_state_shares": {"Si": 0.0, "O": 0.96, "Hf": 0.03, "Ti": 0.01, "Ge": 0.0}, "lowest_empty_state_shares": {"Si": 0.0, "O": 0.18, "Hf": 0.01, "Ti": 0.79, "Ge": 0.01}, "threshold_shift_V": 0.559, "largest_force_left_eV_per_angstrom": 0.496, "dopants": {"Ge": {"effective_coordination_number": 3.96, "oxygen_bond_angstrom": 1.754, "share_of_its_oxygens_on_Si": 0.0, "share_of_its_oxygens_on_Hf": 0.5}, "Ti": {"effective_coordination_number": 4.21, "oxygen_bond_angstrom": 1.856, "share_of_its_oxygens_on_Si": 0.19, "share_of_its_oxygens_on_Hf": 0.48}}, "Si_O_Si_bridges": 47, "oxygens_on_one_Si": 3, "O_O_bonds": 0}, "structure_from_the_learned_potentials": {"cell_angstrom": [10.5, 10.5, 29.0], "elements": "Si O Si O O Si Si O Si O O O O Si O Si O O O O Si O Si O O Si Si Si O O O O Si O O Si O O O Si O O O Si O Si O O O O O O O Si Si O O O O O O O Si Si Si O Si O O Si O O Hf Hf Hf Hf Hf O O O Hf Hf O Hf Hf O O O O O O Hf O O O O O O Hf Hf O Hf O O O O O O Hf O O O Hf O Hf O Hf Hf O O O O O Hf O Hf O O O O O Hf Hf O Hf Hf O O O O O O O O O Ti O O O O O O O O O O Ti Ti Ti Ge O Ti Ti O O Ge O O", "tags": "111100101001000000000101111000010101001010100010101100110001111111110011222122222111221121121212111112121112121222121121221212121221122121112122111111111111111111111111", "positions_angstrom": [[7.215, 4.791, 9.203], [5.064, 2.398, 11.879], [0.998, 1.855, 11.153], [7.706, 1.003, 13.34], [0.617, 8.298, 5.848], [5.634, 7.336, 8.528], [5.47, 4.0, 11.66], [6.863, 6.361, 8.978], [0.068, 9.104, 12.322], [8.092, 10.269, 7.924], [0.619, 5.64, 5.983], [5.073, 8.134, 9.825], [3.835, 1.949, 5.357], [0.667, 4.243, 6.813], [4.625, 6.351, 7.702], [8.202, 0.136, 6.329], [4.425, 3.103, 7.599], [7.179, 9.641, 5.517], [0.771, 4.534, 8.412], [8.822, 2.155, 8.558], [4.677, 1.736, 8.437], [6.041, 4.146, 10.136], [8.435, 2.931, 7.191], [2.708, 9.275, 9.586], [3.721, 6.201, 14.904], [3.083, 6.08, 11.485], [3.908, 1.396, 11.31], [1.352, 7.004, 6.443], [7.817, 1.752, 6.206], [5.42, 7.312, 5.356], [9.778, 3.491, 6.491], [0.411, 9.259, 10.727], [3.579, 0.453, 6.0], [8.46, 2.678, 11.862], [2.006, 3.444, 6.381], [3.872, 8.869, 10.639], [9.753, 10.49, 5.849], [1.272, 7.04, 8.077], [2.694, 5.758, 9.926], [5.799, 8.831, 5.922], [4.25, 10.285, 11.41], [2.869, 7.014, 5.895], [2.445, 1.803, 11.917], [7.788, 0.97, 8.972], [6.238, 1.427, 8.761], [0.658, 9.84, 6.345], [8.594, 4.592, 10.017], [2.009, 0.063, 5.791], [0.215, 6.276, 10.365], [0.725, 9.852, 7.954], [8.11, 0.535, 10.509], [10.263, 7.54, 12.585], [3.978, 0.544, 7.578], [3.627, 3.347, 6.203], [0.243, 6.147, 11.994], [1.192, 1.037, 9.771], [5.976, 8.555, 7.515], [4.214, 4.76, 5.604], [7.401, 4.099, 7.714], [1.782, 5.792, 12.422], [1.187, 9.5, 13.448], [3.825, 1.841, 9.77], [9.359, 3.873, 11.253], [1.244, 5.876, 9.202], [8.723, 0.967, 11.996], [4.272, 5.068, 11.859], [1.231, 9.944, 9.488], [9.681, 4.995, 12.388], [4.566, 9.791, 5.439], [4.319, 6.324, 6.099], [10.392, 1.112, 12.068], [0.351, 3.307, 10.843], [6.744, 4.394, 22.112], [9.331, 2.641, 23.211], [4.081, 9.643, 23.204], [2.574, 4.293, 18.194], [9.334, 9.64, 23.208], [8.184, 0.894, 23.636], [5.335, 6.142, 21.628], [2.613, 6.143, 21.823], [1.497, 4.394, 22.115], [5.322, 6.076, 19.514], [3.95, 2.617, 17.621], [10.418, 2.779, 19.463], [9.33, 6.14, 23.21], [5.375, 4.397, 23.587], [0.396, 6.155, 15.006], [1.456, 9.682, 18.215], [0.125, 7.896, 23.577], [2.141, 0.536, 15.98], [8.887, 9.976, 18.571], [1.498, 7.894, 22.107], [8.972, 2.304, 18.186], [8.183, 4.394, 23.639], [4.032, 4.385, 19.598], [0.124, 4.389, 23.585], [8.789, 8.058, 15.081], [0.76, 0.93, 19.988], [2.634, 7.965, 18.242], [2.59, 0.875, 17.899], [3.947, 9.561, 17.678], [6.746, 7.889, 22.109], [4.072, 7.88, 19.666], [2.61, 2.646, 21.827], [6.47, 0.872, 19.907], [3.896, 0.878, 19.554], [6.968, 6.168, 18.253], [0.086, 2.636, 21.629], [5.198, 2.602, 19.514], [7.865, 6.14, 21.817], [6.527, 7.949, 20.011], [5.332, 2.652, 21.628], [6.748, 0.894, 22.109], [2.61, 9.644, 21.816], [0.013, 9.552, 19.581], [5.374, 0.895, 23.576], [7.658, 0.838, 17.566], [5.162, 9.69, 19.46], [8.184, 7.887, 23.636], [1.505, 6.133, 17.939], [7.86, 2.645, 21.822], [2.934, 7.897, 23.634], [9.076, 9.762, 12.638], [4.081, 2.645, 23.213], [9.262, 7.801, 19.932], [1.495, 0.893, 22.109], [5.812, 7.608, 16.219], [2.934, 0.892, 23.635], [2.094, 8.017, 16.179], [0.083, 9.645, 21.623], [5.375, 7.894, 23.58], [7.885, 8.028, 18.47], [7.75, 4.319, 17.673], [2.934, 4.397, 23.644], [4.083, 6.144, 23.213], [10.485, 6.217, 19.404], [5.333, 9.639, 21.62], [5.742, 0.78, 16.501], [5.743, 4.603, 16.466], [6.496, 4.328, 19.976], [0.09, 6.139, 21.63], [1.209, 4.443, 19.923], [0.124, 0.889, 23.583], [7.857, 9.641, 21.827], [9.584, 7.162, 17.568], [5.338, 9.425, 15.961], [4.016, 6.211, 17.725], [6.503, 9.49, 14.577], [6.549, 9.476, 17.901], [8.558, 5.165, 16.096], [9.284, 4.645, 19.051], [7.325, 2.8, 15.569], [8.576, 0.228, 15.93], [6.528, 4.218, 12.865], [2.344, 4.395, 16.229], [3.398, 7.683, 11.658], [2.042, 6.066, 15.723], [5.393, 2.614, 16.216], [8.227, 9.742, 14.478], [4.946, 6.118, 16.143], [5.123, 2.447, 14.473], [6.845, 2.654, 13.834], [2.197, 9.527, 15.019], [6.509, 2.66, 17.958], [1.421, 2.587, 18.147], [9.435, 6.638, 15.835], [3.959, 9.442, 14.791], [1.324, 7.851, 19.928]]}, "structure_after_r2SCAN": {"cell_angstrom": [10.5, 10.5, 29.0], "elements": "Si O Si O O Si Si O Si O O O O Si O Si O O O O Si O Si O O Si Si Si O O O O Si O O Si O O O Si O O O Si O Si O O O O O O O Si Si O O O O O O O Si Si Si O Si O O Si O O Hf Hf Hf Hf Hf O O O Hf Hf O Hf Hf O O O O O O Hf O O O O O O Hf Hf O Hf O O O O O O Hf O O O Hf O Hf O Hf Hf O O O O O Hf O Hf O O O O O Hf Hf O Hf Hf O O O O O O O O O Ti O O O O O O O O O O Ti Ti Ti Ge O Ti Ti O O Ge O O", "tags": "111100101001000000000101111000010101001010100010101100110001111111110011222122222111221121121212111112121112121222121121221212121221122121112122111111111111111111111111", "positions_angstrom": [[7.198, 4.795, 9.186], [5.067, 2.365, 11.796], [0.953, 1.808, 11.194], [7.526, 1.046, 13.242], [0.617, 8.298, 5.848], [5.634, 7.336, 8.528], [5.4, 3.988, 11.613], [6.863, 6.361, 8.978], [-0.207, 9.067, 12.168], [8.092, 10.269, 7.924], [0.619, 5.64, 5.983], [5.023, 8.111, 9.819], [3.835, 1.949, 5.357], [0.667, 4.243, 6.813], [4.625, 6.351, 7.702], [8.202, 0.136, 6.329], [4.425, 3.103, 7.599], [7.179, 9.641, 5.517], [0.771, 4.534, 8.412], [8.822, 2.155, 8.558], [4.677, 1.736, 8.437], [6.004, 4.177, 10.116], [8.435, 2.931, 7.191], [2.605, 9.199, 9.678], [3.538, 6.254, 14.434], [3.026, 6.088, 11.543], [3.865, 1.365, 11.283], [1.352, 7.004, 6.443], [7.817, 1.752, 6.206], [5.42, 7.312, 5.356], [9.778, 3.491, 6.491], [0.18, 9.218, 10.597], [3.579, 0.453, 6.0], [8.395, 2.647, 11.688], [2.006, 3.444, 6.381], [3.838, 8.837, 10.661], [9.753, 10.49, 5.849], [1.272, 7.04, 8.077], [2.62, 5.772, 10.0], [5.799, 8.831, 5.922], [4.232, 10.266, 11.386], [2.869, 7.014, 5.895], [2.419, 1.767, 11.935], [7.788, 0.97, 8.972], [6.238, 1.427, 8.761], [0.658, 9.84, 6.345], [8.594, 4.603, 9.962], [2.009, 0.063, 5.791], [0.17, 6.261, 10.351], [0.725, 9.852, 7.954], [8.062, 0.481, 10.476], [9.934, 7.518, 12.43], [3.978, 0.544, 7.578], [3.627, 3.347, 6.203], [0.061, 6.148, 11.963], [1.16, 0.981, 9.826], [5.976, 8.555, 7.515], [4.214, 4.76, 5.604], [7.401, 4.099, 7.714], [1.645, 5.897, 12.518], [0.957, 9.39, 13.242], [3.785, 1.83, 9.751], [9.342, 3.82, 11.163], [1.216, 5.878, 9.198], [8.62, 0.986, 11.961], [4.145, 4.981, 11.856], [1.156, 9.902, 9.495], [9.608, 4.916, 12.331], [4.566, 9.791, 5.439], [4.319, 6.324, 6.099], [10.303, 1.1, 12.087], [0.363, 3.279, 10.835], [6.022, 4.263, 21.752], [8.61, 2.509, 22.851], [3.359, 9.512, 22.844], [1.881, 4.213, 17.726], [8.612, 9.509, 22.848], [7.463, 0.763, 23.276], [4.613, 6.01, 21.268], [1.891, 6.012, 21.463], [0.776, 4.262, 21.755], [4.67, 5.944, 19.153], [3.223, 2.473, 17.264], [9.759, 2.697, 19.108], [8.609, 6.008, 22.85], [4.653, 4.265, 23.227], [-0.12, 6.069, 14.684], [0.667, 9.45, 17.751], [-0.597, 7.764, 23.217], [1.534, 0.481, 15.746], [8.117, 9.848, 18.351], [0.776, 7.763, 21.747], [8.261, 2.186, 17.92], [7.461, 4.262, 23.279], [3.297, 4.3, 19.148], [-0.598, 4.258, 23.225], [8.288, 7.957, 14.727], [0.221, 0.787, 19.509], [1.972, 7.792, 17.891], [1.763, 0.722, 17.721], [3.195, 9.467, 17.419], [6.025, 7.757, 21.749], [3.351, 7.733, 19.359], [1.888, 2.514, 21.467], [5.758, 0.749, 19.534], [3.169, 0.783, 19.26], [6.37, 5.953, 17.963], [-0.636, 2.504, 21.269], [4.441, 2.507, 19.199], [7.143, 6.008, 21.457], [5.826, 7.816, 19.624], [4.61, 2.52, 21.267], [6.026, 0.762, 21.749], [1.888, 9.513, 21.455], [-0.703, 9.377, 19.209], [4.652, 0.764, 23.216], [6.936, 0.749, 17.381], [4.425, 9.548, 19.118], [7.462, 7.755, 23.276], [0.897, 5.998, 17.745], [7.138, 2.514, 21.462], [2.212, 7.766, 23.274], [8.865, 9.789, 12.54], [3.359, 2.514, 22.853], [8.548, 7.642, 19.55], [0.773, 0.762, 21.749], [5.548, 7.519, 15.97], [2.212, 0.761, 23.274], [1.653, 7.749, 15.747], [-0.639, 9.513, 21.263], [4.653, 7.763, 23.22], [7.171, 7.862, 18.059], [7.152, 4.134, 17.2], [2.212, 4.266, 23.284], [3.361, 6.013, 22.853], [9.82, 6.087, 19.072], [4.612, 9.508, 21.26], [5.145, 0.688, 16.202], [5.152, 4.49, 16.151], [5.744, 4.193, 19.694], [-0.632, 6.008, 21.27], [0.521, 4.289, 19.614], [-0.598, 0.757, 23.223], [7.135, 9.51, 21.467], [8.984, 7.07, 17.216], [4.954, 9.35, 15.621], [3.521, 6.229, 17.34], [6.018, 9.468, 14.173], [5.816, 9.364, 17.578], [7.965, 5.093, 15.681], [8.666, 4.506, 18.602], [6.831, 2.689, 15.538], [7.941, 0.026, 15.795], [6.421, 4.163, 12.856], [1.947, 4.546, 15.738], [3.401, 7.657, 11.714], [1.71, 6.02, 14.826], [4.685, 2.521, 16.01], [7.775, 9.668, 14.261], [4.536, 6.102, 15.836], [4.668, 2.359, 14.24], [6.444, 2.551, 13.778], [1.779, 9.45, 14.876], [5.773, 2.576, 17.699], [0.679, 2.56, 17.692], [8.923, 6.531, 15.497], [3.516, 9.395, 14.555], [0.622, 7.751, 19.602]]}, "run_times": ["melt and quench of 2 cells with the learned potential PET-MAD, 64 runs (168 atoms): 2,078 to 5,121 s each on 4 vCPUs (AMD EPYC, Intel Xeon).", "r²SCAN relaxation, 128 runs (168 atoms): 101 to 669 s each on 16 vCPUs (AMD EPYC, Intel Xeon).", "HSE06 single point, 4 runs (168 atoms): 376 to 597 s each on 16 vCPUs (AMD EPYC)."]}